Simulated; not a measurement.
{"formula": "BiAlBr6", "space_group": "P-1", "property": "lattice thermal conductivity", "of": {"temperature_K": 300}, "method": {"name": "the phonons' Boltzmann equation with three-phonon, four-phonon and isotope scattering, and wave-like tunnelling between branches, on forces from r²SCAN+rVV10", "program": "The DFT code, phono3py 4.13 and FourPhonon 1.3, with our own scripts for the force constants", "known_error": "Our test against measurement left out runs that failed such a check."}, "notes": ["An element's sites are numbered in the order in which the structure lists them.", "Wavevectors q are in the reciprocal axes of the conventional cell.", "The vibrations are calculated without spin–orbit coupling, which can shift them with such heavy atoms.", "The remaining notes are on the crystal's structure and ground state.", "Without spin–orbit coupling, the gap in r²SCAN+rVV10 of a compound of Pb, Bi or Po can be far wider than the real one, as it is in PbTe and Bi₂Te₃.", "With spin–orbit coupling a gap in r²SCAN+rVV10 is usually too narrow, so it needn't be nearer the real one than the gap without."], "caution": "Some of these results are doubtful; see the notes after them.", "values": {"conductivity_W_per_m_K": null}, "structure": {"cell": {"a": 7.604, "b": 7.715, "c": 9.662, "alpha": 103.99, "beta": 102.38, "gamma": 100.58}, "sites": [["Bi", "2i", 0.0196, 0.1968, 0.2075], ["Al", "2i", 0.2253, 0.3198, 0.6563], ["Br", "2i", 0.0869, 0.7588, 0.4597], ["Br", "2i", 0.2033, 0.9328, 0.0936], ["Br", "2i", 0.2102, 0.469, 0.1444], ["Br", "2i", 0.3194, 0.6314, 0.7926], ["Br", "2i", 0.3186, 0.1559, 0.8154], ["Br", "2i", 0.3672, 0.2589, 0.464]], "relaxed_in": "r²SCAN+rVV10", "starting_structure": "a measured one from the Crystallography Open Database"}, "ground_state": {"method": "r²SCAN+rVV10", "program": "dft", "energy_above_hull_meV_per_atom": 1, "magnetic_order": "none"}, "notes_on_the_results": {"notes": ["The conductivity isn't settled, since much of the heat would pass by tunnelling between modes, which this method overestimates in a crystal of weakly bound layers, chains or molecules.", "The solution itself came to 0.32 W/(m K), as a mean over directions. That and the figures below may be far off, and count as no values. The force constants were fitted to the forces in 142 randomly displaced supercells, with Born charges found by perturbation theory with r²SCAN.", "By direction, the solution came to 0.25 W/(m K) along a, 0.35 along b and 0.37 along c, and its principal values are 0.22, 0.30 and 0.45. The lowest lies 4° from the normal to b and c. The lowest isn't settled, since much of it is tunnelling between modes, which this method overestimates across weakly bound layers or chains. The middle principal value, 0.30, may be too high, since 32% of it is tunnelling between modes, which this method overestimates across weakly bound chains or molecules.", "The heat capacity is 1.21 MJ/(m³ K). In displacements as large as classical thermal motion's, the cubic forces are 21% of the harmonic ones. The strongest bonds set that figure, which says little of a loosely held atom. Over all the modes, most of which carry little heat, the phonons' widths are on average 5.6% of their frequencies. Four-phonon collisions make 18% of the scattering of those that carry the heat.", "Half of the heat is carried by phonons below 18 cm⁻¹, and nine tenths below 81, in a spectrum that reaches 438 and whose widest gap runs from 217 to 370. Half is carried by free paths of over 8.9 nm, in modes that hold 0.79% of the heat capacity. Half is carried by phonons that are faster than 1.1 km/s, and half by those that live longer than 6.8 ps. These medians follow whichever modes still carry the heat, so more scattering can raise them.", "By frequency, in steps of 20 cm⁻¹ from zero, the shares of the heat are 59, 23, 5, 3, 2, 1, 1 and 2%, with 4% above 160. By branch, counted from the lowest at each wavevector, the first 6 carry 25, 29, 20, 3, 2 and 1%, and the other 42 together 19%.", "These are the 8 modes with the largest shares of the heat on this mesh of 441 wavevectors, each with its number of equivalent wavevectors, its frequency, speed and lifetime, and their joint share: branch 2 at q = (0, 0, 1/7), ×2, 7 cm⁻¹, 1.5 km/s, 44 ps, 2.5%; branch 3 at q = (1/9, 0, 0), ×2, 10 cm⁻¹, 2.0 km/s, 22 ps, 2.4%; branch 3 at q = (0, 0, 1/7), ×2, 13 cm⁻¹, 2.5 km/s, 13 ps, 2.2%; branch 3 at q = (1/9, 0, −1/7), ×2, 14 cm⁻¹, 2.3 km/s, 12 ps, 1.8%; branch 2 at q = (1/9, 0, 0), ×2, 5 cm⁻¹, 1.1 km/s, 52 ps, 1.8%; branch 3 at q = (0, 1/7, 0), ×2, 15 cm⁻¹, 2.1 km/s, 12 ps, 1.7%; branch 1 at q = (1/9, 0, 0), ×2, 5 cm⁻¹, 1.1 km/s, 53 ps, 1.6%; branch 2 at q = (0, 1/7, 0), ×2, 11 cm⁻¹, 1.6 km/s, 18 ps, 1.5%. The modes nearest Γ also stand for the longer waves that the mesh misses, so their shares, and those of the lowest frequencies, depend on the mesh. The four-phonon rates are sampled at random, so the lifetime and share of a mode that is scattered mostly that way can be far off.", "It would be 17% higher without four-phonon scattering, the same with one isotope of each element, and the same by relaxation times, which treat every collision as resisting the flow. Tunnelling between modes gives 31% of it, or 0.10 W/(m K), which is left out of the shares of the heat above. Our own correction for the longest sound waves, which phono3py's mesh samples poorly, gives 10% of the conductivity. In grains of 100 nm, whose walls scatter every phonon, it is 0.29 W/(m K), or 91% as much. That includes 0.10 W/(m K) of tunnelling, which was calculated again with the walls' scattering added to the modes' widths. Of the heat in those grains, tunnelling aside, half is carried below 19 cm⁻¹ and nine tenths below 99, and the lowest three branches carry 71%. Tunnelling isn't calculated again for the mean values without four-phonon scattering and with one isotope of each element, but is held at 0.10 W/(m K).", "By the fitted force constants, the lowest optical mode at Γ is 27 cm⁻¹, with 61% of its kinetic energy on Br (19% on Br3 and 14% on Br5) and 38% on Bi; and the lowest mode of the waves that double the cell, at q = (1/2, 0, 0), is 15 cm⁻¹, with 70% of its kinetic energy on Br (16% on Br5 and 16% on Br1) and 27% on Bi. Under 40 cm⁻¹ the fit can be off by tens of cm⁻¹, and can hide a weak instability. A mode can be low because its atoms are heavy, so these shares needn't show which atom is held most loosely.", "At 300 K its phonons are strongly damped. Heat then also shifts their frequencies, which is left out, and can change the value by a third or more.", "A separate calculation of its harmonic spectrum, by frozen waves, found no imaginary mode at its own wavevectors."]}, "run_times": {"this_property": ["Drawing of randomly displaced supercells: 2 s on 4 vCPUs (AMD EPYC).", "r²SCAN+rVV10 single point, 140 runs: from 6 s (80 atoms, 2 k-points) to 28 s (80 atoms, 4 k-points) on 16 vCPUs, summing to 28 min.", "r²SCAN+rVV10 single point, 6 runs (48 atoms, 2 k-points): 15 to 18 s each on 4 vCPUs (AMD EPYC), summing to 1.7 min.", "r²SCAN DFPT permittivity and Born charges with their ground state (16 atoms, 18 k-points, further k-points of its own for the field's response): 40 s on 16 vCPUs (AMD EPYC).", "phono3py and FourPhonon, phonon Boltzmann transport with three-phonon scattering and randomly sampled four-phonon processes, after a fit of force constants to given forces (16 atoms, 441 three-phonon q-points): 8.5 min on 16 vCPUs (Intel Xeon).", "Together these used 10 vCPU-hours."]}}